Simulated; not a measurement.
{"material": "amorphous SiO₂/largely crystalline HfO₂ with an oxide layer of 75% Lu and 25% Be", "family": "dipole layers between amorphous silica and largely crystalline hafnia", "design": {"dopant": "Lu", "codopant": "Be", "share": 25}, "added_cations_1e14_per_cm2": {"Be": 1.81, "Lu": 5.44}, "method": "Learned potentials made this structure. NEP89 quenched the two films, and PET-MAD relaxed them, and then, with every mass set to 25 u, melted the middle of the stack at 5000 K, held it at 3200 K for 4.5 ps, cooled it to 1400 K in 9 ps and then to 100 K, and relaxed it. r²SCAN at 500 eV (PAW, Γ point, dipole correction) then relaxed it for up to 12 steps, towards 0.12 eV/Å. Atoms tagged 0 stayed where the potentials put them, and those tagged 2 moved as one body. The undoped stacks' and crystalline oxides' values were calculated beforehand in the DFT code, with the same PAW files. A threshold shift is the vacuum step of a blank, which is the same stack with a layer of HfO₂, less this stack's.", "check_against_measurements": "This method missed its check: for six elements, differences between mean shifts were 0.32 V off, where 0.25 was allowed and predicting no change gives 0.44. That supports a large change's direction, and not its size. The other quantities are unchecked. No measured shift was compared for Be. No measured shift was compared for Lu.", "limits": "There is no silicon channel, gate metal or fixed charge, and the layer was put at the interface by hand. The potentials have no explicit long-range electrostatics. PET-MAD's energies favour large dipoles more than r²SCAN's do, so it probably exaggerates differences between layers. The slab's free faces can set its gap. The melt's height is fixed by an assumed volume for each oxide, which the added thickness mostly repeats.", "note": "This is one small glass. Its step scatters from glass to glass by 0.6 to 1.2 V, depending on the layer, so only the mean of many is a prediction. A state's shares are as the DFT code divides it among the atoms, and another division would give other shares.", "zero_of_the_shifts": "The blank only adds HfO₂ to HfO₂, which should shift nothing, yet its vacuum step lies 0.26 ± 0.05 V from that of the stack with no layer, for an unknown cause. So the zero of these shifts is unsure by about that much, and those from the blank were mostly more negative than the measured ones. This layer's mean shift is negative from the blank and positive from the stack with no layer, so the calculation doesn't show which way it moves a threshold.", "threshold_shift_of_all_cells_V": {"mean": -0.246, "standard_error": 0.077, "cells": 128, "mean_from_the_stack_with_no_layer": 0.019}, "r2SCAN": {"vacuum_step_hafnia_less_silica_eV": -1.457, "slab_gap_eV": 4.375, "highest_filled_state_shares": {"O": 0.94, "Si": 0.01, "Hf": 0.01, "Lu": 0.03, "Be": 0.0}, "lowest_empty_state_shares": {"O": 0.4, "Si": 0.0, "Hf": 0.6, "Lu": 0.0, "Be": 0.0}, "threshold_shift_V": -0.169, "largest_force_left_eV_per_angstrom": 0.105, "dopants": {"Be": {"effective_coordination_number": 3.3, "oxygen_bond_angstrom": 1.585, "share_of_its_oxygens_on_Si": 0.14, "share_of_its_oxygens_on_Hf": 0.86}, "Lu": {"effective_coordination_number": 4.85, "oxygen_bond_angstrom": 2.203, "share_of_its_oxygens_on_Si": 0.33, "share_of_its_oxygens_on_Hf": 0.67}}, "Si_O_Si_bridges": 43, "oxygens_on_one_Si": 10, "O_O_bonds": 0}, "structure_from_the_learned_potentials": {"cell_angstrom": [10.5, 10.5, 29.0], "elements": "O Si O O O O O O O O O O O Si Si Si O O Si Si O O O O Si Si O Si Si O Si O Si O O O O Si O Si Si O O O Si O O O O O Si O O O O O O O Si O Si O Si O O Si Si Si Si O O O O Hf O O O Hf O O O Hf O O Hf O O Hf Hf O O Hf O O O O Hf O O O O Hf Hf O Hf O Hf Hf O Hf O O O Hf O O Hf O O Hf O O O Hf Hf O Hf O O O O Hf Hf O O Hf O O O O O Hf O O Lu O Lu Lu O O Lu O O O Be Be O Lu O Lu O O O", "tags": "1001100011101111001100100000111001101100011111010110100111100001110011001211212221112211222111111221212222212112122211212211211122122112211122211111111111111111111", "positions_angstrom": [[10.044, 10.391, 12.021], [8.002, 7.991, 6.122], [7.133, 3.147, 7.493], [7.815, 6.645, 9.579], [1.801, 6.143, 10.985], [8.863, 3.274, 5.585], [6.727, 7.056, 5.735], [1.797, 2.548, 8.572], [8.654, 8.045, 12.424], [4.201, 4.93, 12.777], [2.853, 8.228, 10.042], [3.029, 1.208, 6.658], [0.647, 2.112, 13.053], [3.621, 0.664, 11.397], [5.348, 1.175, 13.558], [2.255, 7.612, 11.434], [7.755, 9.486, 5.46], [6.931, 1.698, 5.236], [4.661, 4.723, 11.277], [0.838, 2.3, 14.668], [6.109, 5.636, 7.868], [7.339, 0.576, 7.596], [0.673, 4.345, 9.671], [2.779, 5.827, 8.474], [5.842, 5.8, 6.281], [6.678, 1.872, 8.363], [9.803, 2.257, 8.041], [6.895, 0.259, 6.038], [4.263, 8.911, 9.585], [0.8, 8.194, 12.063], [8.366, 7.703, 14.012], [10.271, 7.116, 8.253], [10.006, 3.238, 6.722], [3.85, 0.963, 12.965], [5.966, 3.753, 11.287], [5.298, 10.439, 6.04], [5.333, 5.969, 10.495], [5.984, 2.188, 11.041], [10.113, 4.796, 7.168], [2.876, 5.554, 6.874], [8.895, 7.682, 8.912], [7.073, 1.872, 9.9], [6.418, 1.384, 12.356], [2.016, 0.597, 11.23], [9.819, 8.828, 11.628], [8.343, 1.379, 15.419], [8.03, 8.326, 7.707], [3.381, 4.214, 10.387], [1.516, 6.285, 6.289], [2.324, 2.742, 15.094], [0.552, 1.131, 11.769], [4.183, 9.732, 8.206], [4.444, 1.824, 10.643], [0.881, 2.665, 6.073], [4.234, 6.1, 6.15], [9.455, 8.69, 10.057], [1.721, 1.418, 17.735], [4.468, 9.849, 10.915], [2.141, 5.092, 9.815], [3.01, 3.944, 6.68], [10.464, 6.344, 6.829], [6.355, 4.455, 5.466], [4.367, 0.51, 7.244], [4.187, 5.271, 18.563], [10.434, 1.973, 10.542], [6.209, 6.52, 9.265], [2.219, 2.569, 6.992], [7.271, 3.165, 5.88], [0.352, 2.791, 9.244], [5.543, 8.003, 9.215], [9.401, 7.14, 5.823], [5.075, 1.674, 8.146], [7.641, 10.027, 19.768], [9.267, 10.022, 23.336], [2.708, 9.627, 18.242], [4.241, 0.399, 16.657], [5.767, 8.559, 21.942], [9.441, 0.501, 19.644], [2.267, 0.782, 21.756], [2.268, 3.307, 21.944], [7.518, 0.816, 23.712], [7.416, 8.622, 18.296], [5.356, 2.393, 14.617], [9.51, 9.465, 18.093], [7.516, 7.44, 22.232], [4.015, 6.067, 23.704], [4.039, 1.554, 20.045], [7.811, 3.179, 18.431], [2.268, 10.024, 23.337], [4.018, 8.874, 23.764], [9.265, 0.776, 21.753], [5.916, 0.77, 19.635], [7.631, 2.009, 20.155], [2.774, 6.271, 15.234], [0.571, 0.803, 15.302], [7.466, 7.318, 20.101], [9.056, 6.017, 19.53], [4.017, 0.816, 23.707], [2.267, 8.557, 21.945], [0.892, 8.996, 16.397], [5.768, 6.033, 21.751], [2.201, 0.798, 19.579], [4.017, 2.192, 22.237], [9.267, 3.302, 21.948], [5.767, 4.776, 23.333], [7.514, 3.626, 23.762], [4.016, 7.443, 22.234], [4.0, 6.486, 16.838], [7.516, 8.874, 23.759], [2.342, 0.084, 16.228], [7.445, 9.695, 16.609], [0.518, 3.623, 23.762], [6.218, 1.961, 18.038], [5.768, 10.025, 23.336], [9.269, 8.553, 21.944], [0.514, 6.064, 23.712], [9.37, 10.244, 16.079], [5.494, 9.599, 18.593], [9.27, 6.026, 21.751], [2.411, 5.855, 19.593], [2.261, 6.031, 21.754], [4.018, 3.626, 23.762], [8.688, 6.925, 17.785], [0.935, 8.506, 18.366], [0.517, 7.437, 22.238], [2.174, 6.927, 17.908], [5.675, 6.165, 19.593], [1.797, 4.169, 19.036], [0.518, 8.873, 23.764], [7.516, 6.067, 23.704], [7.181, 4.804, 19.437], [2.267, 4.775, 23.335], [7.516, 2.189, 22.238], [0.443, 6.993, 19.873], [5.266, 5.316, 15.793], [0.518, 2.188, 22.236], [5.767, 3.308, 21.942], [6.088, 7.01, 17.799], [2.726, 9.472, 14.588], [0.524, 1.914, 20.096], [5.77, 0.782, 21.755], [9.267, 4.774, 23.336], [0.515, 0.814, 23.708], [4.006, 7.19, 20.197], [0.555, 3.151, 17.779], [3.167, 7.713, 12.746], [6.261, 0.971, 16.143], [4.705, 8.479, 14.242], [6.782, 7.64, 14.422], [5.758, 10.313, 14.297], [3.946, 4.135, 14.612], [4.377, 8.363, 16.393], [9.348, 8.867, 14.679], [7.864, 3.826, 16.472], [8.776, 2.839, 15.658], [4.341, 9.528, 17.525], [9.28, 1.705, 18.005], [1.48, 7.848, 14.459], [0.714, 9.867, 19.873], [7.38, 5.925, 16.076], [10.286, 3.245, 15.497], [8.923, 6.312, 14.606], [9.554, 4.301, 18.75]]}, "structure_after_r2SCAN": {"cell_angstrom": [10.5, 10.5, 29.0], "elements": "O Si O O O O O O O O O O O Si Si Si O O Si Si O O O O Si Si O Si Si O Si O Si O O O O Si O Si Si O O O Si O O O O O Si O O O O O O O Si O Si O Si O O Si Si Si Si O O O O Hf O O O Hf O O O Hf O O Hf O O Hf Hf O O Hf O O O O Hf O O O O Hf Hf O Hf O Hf Hf O Hf O O O Hf O O Hf O O Hf O O O Hf Hf O Hf O O O O Hf Hf O O Hf O O O O O Hf O O Lu O Lu Lu O O Lu O O O Be Be O Lu O Lu O O O", "tags": "1001100011101111001100100000111001101100011111010110100111100001110011001211212221112211222111111221212222212112122211212211211122122112211122211111111111111111111", "positions_angstrom": [[10.11, 10.35, 12.018], [8.002, 7.991, 6.122], [7.133, 3.147, 7.493], [7.832, 6.625, 9.57], [1.876, 6.097, 11.009], [8.863, 3.274, 5.585], [6.727, 7.056, 5.735], [1.797, 2.548, 8.572], [8.844, 7.962, 12.534], [4.307, 4.83, 12.767], [2.93, 8.192, 10.055], [3.029, 1.208, 6.658], [0.789, 1.97, 13.147], [3.707, 0.593, 11.455], [5.491, 1.021, 13.602], [2.355, 7.562, 11.448], [7.755, 9.486, 5.46], [6.931, 1.698, 5.236], [4.718, 4.681, 11.242], [1.114, 2.152, 14.74], [6.109, 5.636, 7.868], [7.339, 0.576, 7.596], [0.694, 4.339, 9.683], [2.779, 5.827, 8.474], [5.842, 5.8, 6.281], [6.678, 1.872, 8.363], [9.803, 2.257, 8.041], [6.895, 0.259, 6.038], [4.313, 8.898, 9.573], [0.924, 8.185, 12.033], [8.67, 7.626, 14.137], [10.271, 7.116, 8.253], [10.006, 3.238, 6.722], [3.982, 0.801, 13.036], [6.044, 3.737, 11.209], [5.298, 10.439, 6.04], [5.352, 5.974, 10.503], [6.038, 2.157, 11.064], [10.113, 4.796, 7.168], [2.876, 5.554, 6.874], [8.895, 7.682, 8.912], [7.088, 1.815, 9.894], [6.501, 1.363, 12.378], [2.105, 0.535, 11.277], [9.924, 8.777, 11.648], [8.65, 1.212, 15.516], [8.03, 8.326, 7.707], [3.432, 4.183, 10.355], [1.516, 6.285, 6.289], [2.568, 2.728, 15.094], [0.643, 1.074, 11.8], [4.183, 9.732, 8.206], [4.479, 1.809, 10.736], [0.881, 2.665, 6.073], [4.234, 6.1, 6.15], [9.457, 8.648, 10.098], [2.148, 1.179, 17.864], [4.565, 9.82, 10.9], [2.176, 5.064, 9.815], [3.01, 3.944, 6.68], [10.464, 6.344, 6.829], [6.355, 4.455, 5.466], [4.367, 0.51, 7.244], [4.591, 5.02, 18.651], [10.539, 1.963, 10.592], [6.23, 6.51, 9.263], [2.219, 2.569, 6.992], [7.271, 3.165, 5.88], [0.361, 2.782, 9.261], [5.585, 7.994, 9.177], [9.401, 7.14, 5.823], [5.075, 1.674, 8.146], [8.019, 9.746, 19.899], [9.676, 9.698, 23.453], [3.065, 9.343, 18.357], [4.588, 0.149, 16.787], [6.176, 8.234, 22.06], [9.824, 0.224, 19.762], [2.676, 0.457, 21.873], [2.677, 2.982, 22.061], [7.927, 0.491, 23.829], [7.797, 8.384, 18.409], [5.532, 2.203, 14.703], [9.865, 9.204, 18.218], [7.925, 7.116, 22.35], [4.425, 5.742, 23.821], [4.434, 1.254, 20.17], [8.194, 2.901, 18.533], [2.677, 9.699, 23.454], [4.427, 8.55, 23.881], [9.674, 0.452, 21.87], [6.305, 0.49, 19.741], [8.05, 1.72, 20.254], [3.145, 6.132, 15.315], [0.963, 0.658, 15.441], [7.862, 7.034, 20.208], [9.446, 5.726, 19.634], [4.427, 0.492, 23.824], [2.677, 8.232, 22.062], [1.211, 8.759, 16.507], [6.177, 5.708, 21.868], [2.591, 0.501, 19.696], [4.426, 1.867, 22.354], [9.676, 2.977, 22.065], [6.176, 4.451, 23.45], [7.923, 3.302, 23.88], [4.425, 7.118, 22.351], [4.397, 6.284, 16.953], [7.925, 8.55, 23.876], [2.682, -0.196, 16.378], [7.777, 9.549, 16.769], [0.928, 3.299, 23.88], [6.612, 1.671, 18.136], [6.177, 9.7, 23.453], [9.678, 8.229, 22.062], [0.924, 5.74, 23.83], [9.689, 10.13, 16.244], [5.849, 9.312, 18.743], [9.68, 5.701, 21.869], [2.809, 5.578, 19.691], [2.671, 5.706, 21.871], [4.427, 3.301, 23.879], [9.092, 6.666, 17.908], [1.28, 8.221, 18.478], [0.926, 7.112, 22.355], [2.563, 6.677, 18.021], [6.085, 5.88, 19.699], [2.197, 3.909, 19.102], [0.927, 8.548, 23.881], [7.926, 5.743, 23.821], [7.571, 4.506, 19.562], [2.676, 4.45, 23.453], [7.925, 1.864, 22.355], [0.834, 6.698, 19.99], [5.62, 5.16, 15.823], [0.927, 1.864, 22.354], [6.176, 2.984, 22.059], [6.482, 6.749, 17.895], [3.061, 9.226, 14.727], [0.914, 1.617, 20.206], [6.179, 0.458, 21.872], [9.676, 4.449, 23.453], [0.924, 0.489, 23.825], [4.417, 6.889, 20.318], [0.943, 2.884, 17.846], [3.281, 7.603, 12.762], [6.552, 0.796, 16.177], [4.988, 8.251, 14.312], [7.102, 7.486, 14.581], [5.968, 10.147, 14.296], [4.205, 4.054, 14.638], [4.765, 8.147, 16.495], [9.616, 8.823, 14.778], [8.169, 3.626, 16.595], [9.07, 2.668, 15.753], [4.731, 9.288, 17.634], [9.674, 1.402, 18.069], [1.758, 7.635, 14.548], [1.085, 9.576, 19.987], [7.744, 5.735, 16.165], [10.564, 3.065, 15.607], [9.315, 6.265, 14.733], [9.94, 4.006, 18.856]]}, "run_times": ["melt and quench of 2 cells with the learned potential PET-MAD, 64 runs (163 atoms): 2,660 to 5,688 s each on 4 vCPUs (AMD EPYC, Intel Xeon).", "r²SCAN relaxation, 128 runs (163 atoms): 134 to 571 s each on 16 vCPUs (AMD EPYC, Intel Xeon).", "HSE06 single point, 4 runs (163 atoms): 427 to 854 s each on 16 vCPUs (AMD EPYC, Intel Xeon)."]}